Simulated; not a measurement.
{"material": "amorphous SiO₂/largely crystalline HfO₂ with an oxide layer of La, at 3.6×10¹⁴ cations/cm²", "family": "thinner and thicker dipole layers between amorphous silica and largely crystalline hafnia", "design": {"dopant": "La", "codopant": null, "share": 50, "cations": 4}, "added_cations_1e14_per_cm2": {"La": 3.63}, "method": "Learned potentials made this structure. NEP89 quenched the two films, and PET-MAD relaxed them, and then, with every mass set to 25 u, melted the middle of the stack at 5000 K, held it at 3200 K for 4.5 ps, cooled it to 1400 K in 9 ps and then to 100 K, and relaxed it. r²SCAN at 500 eV (PAW, Γ point, dipole correction) then relaxed it for up to 12 steps, towards 0.12 eV/Å. Atoms tagged 0 stayed where the potentials put them, and those tagged 2 moved as one body. The undoped stacks' and crystalline oxides' values were calculated beforehand in the DFT code, with the same PAW files. A threshold shift is the vacuum step of a blank, which is the same stack with a layer of HfO₂, less this stack's. The blank's layer has as many cations as this one. What HSE06 adds to the blank is taken from a blank with eight. No cell was tested for whether bonds still join the silica to the hafnia.", "check_against_measurements": "At this dose the method failed its check. With La, Al and Y, mean shifts from the blank were 0.165 V off, where predicting no shift gives 0.166, though the three came out in the measured order. From the stack with no layer, which wasn't the check's zero, they were 0.05 V off. The measured values were interpolated or scaled from other doses, and the other elements and quantities are unchecked at this one. Measured with La alone, in other stacks: −55 mV for each 10¹⁴/cm² (Suarez-Segovia et al., IEEE Electron Device Letters), and −0.35 V from a cap of unknown dose (Sato et al., VLSI Symposium 2008).", "limits": "There is no silicon channel, gate metal or fixed charge, and the layer was put at the interface by hand. The potentials have no explicit long-range electrostatics. PET-MAD's energies favour large dipoles more than r²SCAN's do, so it probably exaggerates differences between layers. The slab's free faces can set its gap. The melt's height is fixed by an assumed volume for each oxide, which the added thickness mostly repeats.", "note": "This is one small glass. Its step scatters from glass to glass by 0.6 to 1.2 V, depending on the layer, so only the mean of many is a prediction. A state's shares are as the DFT code divides it among the atoms, and another division would give other shares.", "zero_of_the_shifts": "The blank only adds HfO₂ to HfO₂, which should shift nothing, yet its vacuum step lies 0.21 ± 0.05 V from that of the stack with no layer, for an unknown cause. So the zero of these shifts is unsure by about that much, and those from the blank were mostly more negative than the measured ones.", "threshold_shift_of_all_cells_V": {"mean": -0.358, "standard_error": 0.069, "cells": 128, "mean_from_the_stack_with_no_layer": -0.145}, "r2SCAN": {"vacuum_step_hafnia_less_silica_eV": 1.123, "slab_gap_eV": 2.417, "highest_filled_state_shares": {"O": 0.94, "Si": 0.03, "Hf": 0.01, "La": 0.03}, "lowest_empty_state_shares": {"O": 0.63, "Si": 0.37, "Hf": 0.0, "La": 0.0}, "threshold_shift_V": -2.694, "largest_force_left_eV_per_angstrom": 1.341, "dopants": {"La": {"effective_coordination_number": 5.46, "oxygen_bond_angstrom": 2.437, "share_of_its_oxygens_on_Si": 0.71, "share_of_its_oxygens_on_Hf": 0.48}}, "Si_O_Si_bridges": 43, "oxygens_on_one_Si": 10, "O_O_bonds": 0}, "structure_from_the_learned_potentials": {"cell_angstrom": [10.5, 10.5, 28.0], "elements": "O O O O O Si Si O O O O O O O Si O O Si O O O Si Si Si Si O O Si O O O Si O Si O O O O O O O Si O O O Si O Si O O Si Si O O Si O Si O O Si Si O O O Si O Si O O Si O Si Hf Hf Hf Hf Hf O O O O Hf O O Hf O Hf Hf Hf O O O O Hf O Hf O O O O O O O O O O O O O O O Hf Hf O Hf O Hf O O O Hf O Hf O O O O Hf O Hf O Hf Hf Hf O O O O O O O O O Hf La O La O O O La La O O", "tags": "1110111100111110000111101000101100000110110110000100000100101100011000012121212121222121221112221112222122112112122122121111221111112122122122111111111111", "positions_angstrom": [[3.427, 8.44, 13.253], [8.934, 5.611, 13.493], [2.423, 4.925, 10.011], [6.349, 4.383, 5.777], [6.985, 8.902, 9.375], [2.37, 7.293, 13.746], [3.157, 6.0, 11.039], [2.919, 6.515, 15.059], [3.03, 7.819, 6.129], [0.044, 4.913, 8.507], [10.105, 0.28, 10.042], [7.723, 6.379, 15.442], [8.29, 9.76, 11.662], [4.798, 5.899, 11.098], [3.826, 9.946, 13.751], [4.617, 9.996, 6.298], [5.6, 1.878, 5.783], [1.66, 4.864, 8.564], [2.139, 3.711, 7.531], [3.367, 0.506, 12.512], [7.247, 4.645, 11.189], [7.785, 3.169, 10.737], [2.4, 8.154, 9.034], [7.954, 4.515, 6.041], [6.447, 5.998, 10.791], [3.749, 8.804, 8.478], [10.024, 2.492, 7.463], [2.183, 3.877, 5.91], [6.66, 2.716, 9.723], [4.959, 3.397, 7.856], [10.296, 0.732, 12.734], [7.765, 5.03, 14.437], [3.728, 3.622, 5.481], [8.817, 10.15, 6.177], [9.662, 0.844, 5.446], [1.021, 2.878, 5.315], [1.15, 9.013, 8.476], [5.354, 2.332, 12.716], [6.432, 6.34, 9.189], [2.187, 6.271, 7.968], [6.334, 6.622, 18.907], [3.983, 1.979, 11.957], [5.723, 0.973, 8.256], [9.475, 8.322, 9.828], [2.567, 7.454, 10.416], [6.803, 7.678, 8.328], [1.872, 5.429, 5.502], [10.202, 9.527, 8.96], [5.679, 7.827, 7.159], [5.337, 10.191, 14.121], [5.149, 3.364, 6.229], [10.038, 2.383, 5.835], [9.385, 9.998, 7.678], [8.171, 4.303, 7.657], [5.798, 0.552, 6.674], [4.195, 2.026, 10.256], [9.48, 3.697, 8.405], [8.848, 3.365, 5.295], [8.226, 1.881, 11.666], [4.233, 8.568, 6.964], [8.023, 8.554, 10.613], [9.182, 3.32, 9.913], [7.244, 10.468, 6.294], [8.555, 5.945, 5.525], [9.135, 7.288, 6.244], [2.84, 3.002, 12.459], [5.276, 2.299, 9.072], [8.223, 7.359, 7.603], [0.26, 7.228, 6.422], [1.817, 6.752, 6.457], [8.934, 8.699, 5.442], [9.326, 0.587, 11.508], [1.016, 1.356, 22.269], [5.302, 4.803, 18.611], [3.61, 3.106, 21.184], [10.381, 8.363, 18.593], [8.858, 6.606, 21.161], [9.204, 1.393, 17.013], [2.494, 4.854, 20.888], [3.845, 6.52, 18.973], [7.739, 4.856, 20.876], [2.644, 3.099, 17.294], [4.981, 3.11, 22.657], [7.423, 10.1, 22.694], [6.275, 1.354, 22.28], [9.131, 10.1, 18.964], [3.611, 6.607, 21.181], [7.938, 3.152, 17.276], [8.856, 10.105, 21.16], [2.167, 3.103, 22.705], [1.153, 3.038, 18.76], [1.519, 4.816, 17.065], [9.159, 6.632, 19.072], [6.275, 4.855, 22.277], [10.225, 3.105, 22.636], [1.02, 4.853, 22.271], [6.687, 8.329, 17.098], [9.162, 3.081, 19.011], [2.717, 3.111, 15.231], [5.02, 1.362, 20.699], [5.021, 8.356, 20.697], [7.424, 6.606, 22.692], [2.166, 6.606, 22.698], [1.173, 6.86, 18.344], [7.74, 8.355, 20.873], [10.267, 1.359, 20.679], [6.464, 3.031, 18.806], [9.22, 4.876, 17.167], [10.268, 8.36, 20.681], [6.709, 4.83, 17.177], [2.775, 10.298, 14.992], [6.277, 8.353, 22.276], [7.792, 6.564, 17.445], [7.423, 3.107, 22.694], [1.019, 8.357, 22.268], [4.062, 4.792, 16.959], [3.608, 10.109, 21.18], [4.979, 10.109, 22.652], [8.106, 9.984, 15.123], [2.165, 10.106, 22.701], [2.81, 10.286, 17.153], [7.981, 3.507, 15.131], [5.358, 1.362, 18.569], [6.393, 10.14, 18.713], [10.226, 6.607, 22.635], [4.98, 6.607, 22.657], [3.89, 3.143, 19.031], [5.236, 8.382, 18.548], [1.159, 9.922, 18.312], [2.808, 6.424, 17.167], [0.87, 7.778, 13.858], [0.091, 4.855, 18.541], [8.857, 3.106, 21.161], [0.026, 1.335, 18.469], [2.492, 1.358, 20.886], [10.268, 4.854, 20.683], [3.999, 1.409, 17.085], [2.495, 8.359, 20.887], [5.018, 4.86, 20.698], [9.287, 8.254, 16.92], [10.224, 10.111, 22.634], [7.739, 1.355, 20.882], [1.426, 1.4, 16.819], [7.875, 10.088, 17.13], [9.131, 7.83, 14.332], [3.862, 10.15, 19.004], [4.15, 4.456, 14.105], [2.639, 6.052, 12.559], [6.704, 1.377, 16.786], [7.333, 7.281, 11.394], [1.464, 1.631, 14.165], [6.96, 1.284, 14.255], [3.669, 8.382, 17.099], [6.261, 4.975, 13.823]]}, "structure_after_r2SCAN": {"cell_angstrom": [10.5, 10.5, 28.0], "elements": "O O O O O Si Si O O O O O O O Si O O Si O O O Si Si Si Si O O Si O O O Si O Si O O O O O O O Si O O O Si O Si O O Si Si O O Si O Si O O Si Si O O O Si O Si O O Si O Si Hf Hf Hf Hf Hf O O O O Hf O O Hf O Hf Hf Hf O O O O Hf O Hf O O O O O O O O O O O O O O O Hf Hf O Hf O Hf O O O Hf O Hf O O O O Hf O Hf O Hf Hf Hf O O O O O O O O O Hf La O La O O O La La O O", "tags": "1110111100111110000111101000101100000110110110000100000100101100011000012121212121222121221112221112222122112112122122121111221111112122122122111111111111", "positions_angstrom": [[3.536, 8.681, 12.855], [9.195, 5.924, 13.097], [2.392, 4.902, 9.999], [6.349, 4.383, 5.777], [7.044, 8.984, 9.288], [2.472, 7.584, 13.474], [3.165, 5.963, 10.997], [3.107, 6.895, 14.779], [3.03, 7.819, 6.129], [0.044, 4.913, 8.507], [10.163, 0.305, 9.997], [7.742, 6.743, 14.949], [8.367, 9.811, 11.599], [4.778, 5.802, 11.075], [3.873, 10.169, 13.46], [4.617, 9.996, 6.298], [5.6, 1.878, 5.783], [1.66, 4.864, 8.564], [2.139, 3.711, 7.531], [3.396, 0.82, 12.337], [7.46, 4.668, 10.926], [7.878, 3.147, 10.675], [2.398, 8.148, 9.02], [7.954, 4.515, 6.041], [6.499, 6.022, 11.045], [3.749, 8.804, 8.478], [10.024, 2.492, 7.463], [2.183, 3.877, 5.91], [6.768, 2.621, 9.674], [4.959, 3.397, 7.856], [10.412, 0.721, 12.674], [7.855, 5.476, 13.863], [3.728, 3.622, 5.481], [8.817, 10.15, 6.177], [9.662, 0.844, 5.446], [1.021, 2.878, 5.315], [1.15, 9.013, 8.476], [5.405, 2.687, 12.538], [6.438, 6.465, 9.357], [2.187, 6.271, 7.968], [6.579, 6.954, 18.476], [4.024, 2.283, 11.819], [5.723, 0.973, 8.256], [9.497, 8.322, 9.81], [2.581, 7.43, 10.374], [6.803, 7.678, 8.328], [1.872, 5.429, 5.502], [10.202, 9.527, 8.96], [5.679, 7.827, 7.159], [5.361, 10.453, 13.861], [5.149, 3.364, 6.229], [10.038, 2.383, 5.835], [9.385, 9.998, 7.678], [8.171, 4.303, 7.657], [5.798, 0.552, 6.674], [4.213, 2.166, 10.157], [9.48, 3.697, 8.405], [8.848, 3.365, 5.295], [8.29, 1.889, 11.667], [4.233, 8.568, 6.964], [8.032, 8.611, 10.554], [9.3, 3.169, 9.878], [7.244, 10.468, 6.294], [8.555, 5.945, 5.525], [9.135, 7.288, 6.244], [2.903, 3.357, 12.217], [5.349, 2.33, 9.043], [8.223, 7.359, 7.603], [0.26, 7.228, 6.422], [1.817, 6.752, 6.457], [8.934, 8.699, 5.442], [9.42, 0.621, 11.47], [1.258, 1.672, 21.854], [5.542, 5.134, 18.216], [3.853, 3.423, 20.769], [10.579, 8.673, 18.191], [9.101, 6.923, 20.745], [9.431, 1.766, 16.546], [2.736, 5.171, 20.473], [4.092, 6.828, 18.587], [7.981, 5.174, 20.461], [2.882, 3.412, 16.947], [5.224, 3.427, 22.242], [7.666, 10.417, 22.279], [6.518, 1.671, 21.865], [9.357, 10.439, 18.535], [3.854, 6.924, 20.766], [8.125, 3.502, 16.843], [9.099, 10.422, 20.744], [2.41, 3.42, 22.29], [1.371, 3.361, 18.38], [1.752, 5.118, 16.683], [9.367, 6.923, 18.623], [6.518, 5.172, 21.862], [10.468, 3.422, 22.22], [1.262, 5.17, 21.856], [6.901, 8.676, 16.69], [9.378, 3.422, 18.561], [3.052, 3.361, 14.896], [5.263, 1.679, 20.283], [5.263, 8.673, 20.282], [7.667, 6.923, 22.276], [2.408, 6.923, 22.282], [1.374, 7.184, 17.94], [7.982, 8.672, 20.458], [10.51, 1.676, 20.264], [6.712, 3.36, 18.386], [9.436, 5.174, 16.663], [10.511, 8.676, 20.266], [6.919, 5.168, 16.773], [2.82, 10.495, 14.687], [6.52, 8.67, 21.86], [7.991, 6.896, 16.977], [7.666, 3.424, 22.278], [1.262, 8.674, 21.853], [4.292, 5.122, 16.552], [3.851, 10.426, 20.765], [5.222, 10.426, 22.237], [8.256, 10.319, 14.76], [2.407, 10.423, 22.286], [3.018, 10.572, 16.798], [7.765, 3.955, 14.588], [5.587, 1.678, 18.172], [6.631, 10.469, 18.32], [10.469, 6.924, 22.22], [5.222, 6.924, 22.242], [4.145, 3.457, 18.621], [5.472, 8.709, 18.152], [1.354, 10.222, 17.894], [3.018, 6.751, 16.838], [1.002, 8.155, 13.527], [0.275, 5.162, 18.104], [9.099, 3.423, 20.746], [0.23, 1.678, 18.051], [2.735, 1.675, 20.47], [10.51, 5.171, 20.268], [4.23, 1.697, 16.688], [2.737, 8.676, 20.472], [5.261, 5.177, 20.283], [9.475, 8.579, 16.504], [10.466, 10.428, 22.219], [7.982, 1.672, 20.467], [1.653, 1.74, 16.459], [8.094, 10.406, 16.769], [9.298, 8.216, 13.926], [4.104, 10.469, 18.612], [4.373, 4.837, 13.856], [2.63, 6.173, 12.494], [6.919, 1.702, 16.416], [7.366, 7.427, 11.426], [1.566, 1.975, 13.913], [6.99, 1.541, 13.959], [3.906, 8.693, 16.745], [6.446, 5.677, 12.921]]}, "run_times": ["melt and quench of 2 cells with the learned potential PET-MAD, 64 runs (154 atoms): 1,943 to 4,357 s each on 4 vCPUs (AMD EPYC, Intel Xeon).", "r²SCAN relaxation, 128 runs (154 atoms): 103 to 865 s each on 16 vCPUs (AMD EPYC, Intel Xeon).", "HSE06 single point, 4 runs (154 atoms): 361 to 417 s each on 16 vCPUs (AMD EPYC)."]}